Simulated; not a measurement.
{"formula": "InAlP2", "space_group": "P-4m2", "property": "a dopant's or impurity's charge states, levels and formation energy", "of": {"defect": "Bi on P's site"}, "series": ["Guests on P's site in InAlP2 (P-4m2)", "Bi on P's site in different crystals"], "results": {"r²SCAN": {"method": {"name": "r²SCAN supercell at one k-point, searched from several starting structures in PBEsol, corrected for its size, and set against HSE06's band edges", "program": "VASP 6.6.1 for the supercells and the alignment of the band edges, and our DFT code for the host's permittivities, gap in HSE06 and competing phases, with our own scripts for the search, the relaxations and the size correction", "known_error": "As it's run here, against 16 measured levels of s and p elements on a site (12 in Si or Ge), this method was 0.09 eV off on average, or 7% of the gap (34% at worst), where guessing mid-gap is 31% off. That passed our mark. It gave no value for 2 more. The tests of the method as it's run here weren't blind: the calculation, and our rules for which values count, were refined after results on those cases had been seen, though nothing was fitted to them. Formation energies were checked only for 8 interstitial 3d metals in Si, and were 0.43 eV (16%) from measured ones on average, and mostly too low.", "formation_energies": "They are VASP's, all lowered by 0.05 eV, which is our DFT code's difference from it on single points at a charge of 0, each with its own elements. That is because VASP's PAW files here are lighter."}, "values": {"host_band_gap_in_HSE06_eV": 2.27, "stable_charges": [1, 0], "transition_levels": [{"charges": "+1/0", "above_valence_band_eV": 0.32, "below_conduction_band_eV": 1.94}], "formation_energy_with_fermi_level_at_valence_band_top_eV": {"+1": 0.87, "0": 1.19}, "formation_energy_with_fermi_level_in_mid_gap_eV": 1.19, "growth_for_these_energies": {"favours_the_defect": "most", "chemical_potentials_from_elements_at_0_K_eV": {"Bi": 0.0, "P": -0.58}, "in_equilibrium_with": ["the phases into which the crystal would decompose, in its place", "solid InBi from the Materials Project", "solid InP from the Materials Project"]}, "unpaired_electrons": {"+1": 1, "0": 0}}, "bader_charges": {"method": "Bader's partition of r²SCAN's density in our DFT code, on VASP's structures and spins, in units of e. They are usually much smaller than formal charges.", "by_the_cell's_charge": {"+1": {"guest": -0.91, "atom_that_it_replaces": -1.59, "nearest_neighbours": [{"element": "In", "count": 2, "mean_charge": 0.84, "in_the_perfect_crystal": 0.97}, {"element": "Al", "count": 2, "mean_charge": 2.14, "in_the_perfect_crystal": 2.2}]}, "0": {"guest": -1.15, "atom_that_it_replaces": -1.59, "nearest_neighbours": [{"element": "In", "count": 2, "mean_charge": 0.83, "in_the_perfect_crystal": 0.97}, {"element": "Al", "count": 2, "mean_charge": 2.14, "in_the_perfect_crystal": 2.2}]}}}, "second_code": {"method": "Our DFT code repeated the stable states in r²SCAN as single points on VASP's structures and spins, with its own PAW files and its own energies of the elements. It then searched each for a lower electronic state, with the spin free and the atoms held. The structures, the band edges, any change in a larger supercell and any hydrogen-like estimate are taken from the first calculation, so those aren't checked.", "levels_above_valence_band": {"(+1/0)": {"VASP_eV": 0.32, "dft_eV": 0.31, "difference_as_percent_of_the_gap": -0.7}}, "formation_energy_from_the_elements_in_mid_gap": {"VASP_eV": 1.82, "dft_eV": 1.77, "difference_as_percent": -2.5}, "search_by_charge": {"+1": "It found no state more than 0.05 eV lower.", "0": "It found no state more than 0.05 eV lower."}}, "g0w0": {"method": "Our DFT code ran G₀W₀ from r²SCAN, without spin–orbit coupling, on the host's own cell, with a k-mesh of 4×4×3, and on the defect's closed shells, with the supercell's 48 sites and one k-point. A closed shell's quasiparticle gives the level with the atoms held, and our own code corrects that for the cell's size, taking its charge as a point. VASP's energy of the relaxation that follows is added where an electron leaves, and subtracted where one arrives. A level that takes several electrons at once is the mean of its steps. These levels weren't converged in the cell's size or checked against measurements, and a d or f level can depend strongly on the functional from which G₀W₀ starts.", "host's_gap_eV": 2.49, "levels": {"(+1/0)": {"r²SCAN's_level_as_percent_of_HSE06's_gap": 14, "G₀W₀'s_level_above_its_valence_band_eV": 0.31, "as_percent_of_its_gap": 12, "steps": [{"from_charge": 0, "to_charge": 1, "G₀W₀'s_level_with_the_atoms_held_eV": 0.13, "r²SCAN's_relaxation_energy_eV": 0.18}]}}}}, "HSE06": {"method": {"name": "HSE06 supercell at one k-point, with the atoms relaxed from where r²SCAN left them after a search in PBEsol, and corrected for its size", "program": "Our DFT code, after the semilocal runs in VASP 6.6.1, with our own scripts for the search, the relaxations and the size correction", "known_error": "As it's run here, against 18 measured levels of s and p elements on a site (13 in Si or Ge), this method was 0.08 eV off on average, or 9% of the gap (36% at worst), and mostly too high, where guessing mid-gap is 32% off. That passed our mark. The tests of the method as it's run here weren't blind: the calculation, and our rules for which values count, were refined after results on those cases had been seen, though nothing was fitted to them."}, "values": {"host_band_gap_eV": 2.27, "stable_charges": [1, 0], "transition_levels": [{"charges": "+1/0", "above_valence_band_eV": 0.21, "below_conduction_band_eV": 2.06}], "capture_of_a_carrier": {"charge_before": 1, "captures": "electron", "zero_phonon_line_eV": 2.06, "relaxation_energy_eV": 0.25, "mean_phonon_energy_meV": 29, "huang_rhys_factor": 8.9, "classical_barrier_to_nonradiative_capture_eV": 3.21, "emission_peak_if_radiative_eV": 1.81, "emission_width_at_300_K_eV": 0.28}}}, "DD-RSH-CAM": {"method": {"name": "DD-RSH-CAM supercell at one k-point, with the atoms relaxed from where r²SCAN left them after a search in PBEsol, and corrected for its size", "program": "Our DFT code, after the semilocal runs in VASP 6.6.1, with our own scripts for the search, the relaxations and the size correction", "known_error": "As it's run here, against 16 measured levels of s and p elements on a site (13 in Si or Ge), this method was 0.10 eV off on average, or 10% of the gap (42% at worst), and mostly too high, where guessing mid-gap is 31% off. That passed our mark. It gave no value for 2 more. The tests of the method as it's run here weren't blind: the calculation, and our rules for which values count, were refined after results on those cases had been seen, though nothing was fitted to them."}, "values": {"host_band_gap_eV": 2.38, "stable_charges": [1, 0], "transition_levels": [{"charges": "+1/0", "above_valence_band_eV": 0.31, "below_conduction_band_eV": 2.06}], "capture_of_a_carrier": {"charge_before": 1, "captures": "electron", "zero_phonon_line_eV": 2.06, "relaxation_energy_eV": 0.26, "mean_phonon_energy_meV": 29, "huang_rhys_factor": 9.0, "classical_barrier_to_nonradiative_capture_eV": 3.17, "emission_peak_if_radiative_eV": 1.81, "emission_width_at_300_K_eV": 0.28}}}}, "formation_energy_from_the_elements_in_mid_gap": {"about": "The guest comes from its element at 0 K, and any atom that it replaces returns to its own, so no compound limits their chemical potentials. The Fermi level is in the middle of HSE06's gap, and each method has its own lowest charge there. The elements have r²SCAN's structures and magnetic orders in each method, but for weak moments and moves worth under 0.05 eV, and any change that r²SCAN found in a larger supercell is added in each. Unless it's noted otherwise, the r²SCAN and rev-vdW-DF2 values are VASP's, shifted by our DFT code's difference from it on single points in r²SCAN. The HSE06 value comes from the same code and supercells as its levels, with no dispersion forces. The rev-vdW-DF2 value comes from single points in VASP on r²SCAN's structures and spins, at each charge within 0.5 eV of the lowest in r²SCAN. HSE06's and rev-vdW-DF2's formation energies haven't been checked against measurements.", "r²SCAN": {"program": "VASP, shifted towards our DFT code", "charge": 0, "energy_eV": 1.77}, "HSE06": {"program": "our DFT code", "charge": 0, "energy_eV": 1.68, "by_charge_with_fermi_level_at_valence_band_top_eV": {"+1": 1.47, "0": 1.68}}, "rev-vdW-DF2": {"program": "VASP, shifted towards our DFT code", "charge": 0, "energy_eV": 1.74}, "agreement": {"on_the_sign": "they agree", "spread_eV": 0.09, "spread_as_percent_of_the_mean_size": 5}}, "explaining_quantities": {"about": "These are for the first supercell, and the charges that came out stable, except those whose energy is only an estimate. Each functional relaxes from the last one's structure, and stops once it's predicted to gain under 8 meV more (16 in r²SCAN, after its first step), so distances may be a few hundredths of an Å off its own minimum, or still the last one's. One k-point can split bonds that should be equal, by as much as 6% for a soft centre in a narrow gap, and so a splitting of that size doesn't show a real distortion. A guest's move off its site may be false too. Orbitals are Kohn–Sham ones at the supercell's one k-point, which misses the band edges, and count from that functional's own valence-band top with no correction for the cell's charge, so they aren't transition levels. The nearest atoms needn't all be bonded.", "host_band_edges_on_r²SCAN's_structure_with_the_mean_potentials_aligned": {"r²SCAN": {"valence_band_top_eV": 0.0, "conduction_band_bottom_eV": 1.92}, "HSE06": {"valence_band_top_eV": -0.27, "conduction_band_bottom_eV": 2.0}}, "host_static_permittivity_in_r²SCAN_principal_values": [10.9, 10.9, 11.0], "r²SCAN": {"moments_and_shares": "within VASP's atomic spheres", "nearest_atoms_of_the_replaced_atom_Å": {"Al": [2.39, 2.39], "In": [2.54, 2.54]}, "by_charge": {"+1": {"nearest_atoms_Å": {"Al": [2.67, 2.68], "In": [2.88, 2.89]}, "guest_off_its_site_Å": 0.1, "largest_move_of_a_host_atom_Å": 0.34, "the_cell's_moment_μB": 1, "moment_on_the_guest_μB": 0.32, "highest_filled_orbital": {"eV": -0.2, "percent_on_the_guest": 36}, "lowest_empty_orbital": {"eV": 0.33, "percent_on_the_guest": 42}}, "0": {"nearest_atoms_Å": {"Al": [2.65, 2.65], "In": [2.79, 2.79]}, "guest_off_its_site_Å": 0.03, "largest_move_of_a_host_atom_Å": 0.27, "the_cell's_moment_μB": 0, "highest_filled_orbital": {"eV": 0.13, "percent_on_the_guest": 38}, "lowest_empty_orbital": {"eV": 2.13, "percent_on_the_guest": 2}}}}, "HSE06": {"moments_and_shares": "Hirshfeld's and Voronoi's, in our DFT code", "nearest_atoms_of_the_replaced_atom_Å": {"Al": [2.39, 2.39], "In": [2.54, 2.54]}, "by_charge": {"+1": {"nearest_atoms_Å": {"Al": [2.67, 2.67], "In": [2.86, 2.87]}, "guest_off_its_site_Å": 0.08, "largest_move_of_a_host_atom_Å": 0.32, "the_cell's_moment_μB": 1, "moment_on_the_guest_μB": 0.34, "highest_filled_orbital": {"eV": -0.19, "percent_on_the_guest": 25}, "lowest_empty_orbital": {"eV": 0.64, "percent_on_the_guest": 30}}, "0": {"nearest_atoms_Å": {"Al": [2.64, 2.65], "In": [2.76, 2.76]}, "guest_off_its_site_Å": 0.01, "largest_move_of_a_host_atom_Å": 0.26, "the_cell's_moment_μB": 0, "highest_filled_orbital": {"eV": 0.08, "percent_on_the_guest": 25}, "lowest_empty_orbital": {"eV": 2.52, "percent_on_the_guest": 1}}}}, "DD-RSH-CAM": {"moments_and_shares": "Hirshfeld's and Voronoi's, in our DFT code", "nearest_atoms_of_the_replaced_atom_Å": {"Al": [2.39, 2.39], "In": [2.54, 2.54]}, "by_charge": {"+1": {"nearest_atoms_Å": {"Al": [2.67, 2.67], "In": [2.87, 2.88]}, "guest_off_its_site_Å": 0.08, "largest_move_of_a_host_atom_Å": 0.33, "the_cell's_moment_μB": 1, "moment_on_the_guest_μB": 0.34, "highest_filled_orbital": {"eV": -0.17, "percent_on_the_guest": 26}, "lowest_empty_orbital": {"eV": 0.83, "percent_on_the_guest": 30}}, "0": {"nearest_atoms_Å": {"Al": [2.65, 2.65], "In": [2.77, 2.77]}, "guest_off_its_site_Å": 0.01, "largest_move_of_a_host_atom_Å": 0.26, "the_cell's_moment_μB": 0, "highest_filled_orbital": {"eV": 0.11, "percent_on_the_guest": 26}, "lowest_empty_orbital": {"eV": 2.64, "percent_on_the_guest": 1}}}}}, "structure": {"host": {"relaxed_in": "r²SCAN", "relaxed_by": "our DFT code", "cell": {"a": 4.016, "c": 5.694}, "sites": [["In", "1a", 0, 0, 0], ["Al", "1c", 0.5, 0.5, 0.5], ["P", "2g", 0, 0.5, 0.2724]], "starting_structure": "a calculated one, made by putting other elements into a structure from the Materials Project or the Crystallography Open Database and relaxing it with the learned potential PET-OMat"}, "defect_in_r²SCAN": {"supercell_vectors_Å": [[-4.016, -8.033, -5.694], [4.016, -8.033, 5.694], [-8.033, 4.016, 5.694]], "the_16_nearest_atoms_from_the_guest_by_charge_Å": {"+1": [["Al", -2.3, 0.0, 1.36], ["Al", 2.29, 0.01, 1.39], ["In", -0.02, -2.16, -1.91], ["In", -0.01, 2.17, -1.91], ["P", -2.05, -2.03, 2.54], ["P", 2.05, -2.03, 2.55], ["P", -2.06, 2.04, 2.55], ["P", 2.05, 2.05, 2.55], ["P", -0.03, 3.96, -0.09], ["P", 0.01, -3.96, -0.09], ["P", -4.11, -0.01, -0.14], ["P", 4.12, 0.02, -0.07], ["P", 2.06, -2.02, -3.26], ["P", 2.07, 2.02, -3.27], ["P", -2.08, 2.02, -3.28], ["P", -2.09, -2.04, -3.28]], "0": [["Al", -2.24, 0.0, 1.41], ["Al", 2.23, 0.01, 1.42], ["In", -0.01, -2.18, -1.74], ["In", -0.01, 2.18, -1.74], ["P", -2.05, -2.04, 2.61], ["P", 2.05, -2.03, 2.62], ["P", -2.06, 2.04, 2.61], ["P", 2.05, 2.04, 2.62], ["P", 0.01, -4.03, -0.02], ["P", -0.02, 4.03, -0.02], ["P", -4.1, -0.02, -0.05], ["P", 4.1, 0.02, 0.0], ["P", 2.04, -2.04, -3.18], ["P", -2.05, 2.03, -3.19], ["P", 2.05, 2.03, -3.19], ["P", -2.06, -2.04, -3.19]]}}}, "notes": {"on all the methods": ["Charges from +2 to −2 were calculated, in a supercell of 48 atoms whose images lie 10.6 Å apart. There, at one mean-value k-point, away from Γ, VASP relaxed 31 defect structures with PBEsol, and then, with r²SCAN, the best at each charge that the defect held. A relaxation stops, often at its first step in the second functional, once it is predicted to gain under 4 meV more in the first or 8 meV in the second (16 after its first step), and that gain is counted. One that runs out of steps may have up to 50 meV left. The size correction (after Kumagai and Oba) uses a static permittivity of 10.9 to 11.0 by axis. Of the structures in PBEsol, 12 began from random distortions, at charges of +2, +1 and 0. Where PBEsol left other forms near the best there, the lowest few were relaxed in r²SCAN too. That stage found no clearly lower state that is counted.", "With r²SCAN, VASP also ran the states that are stable or nearly so in a larger supercell, of 96 atoms whose images lie 13.9 Å apart, but at a charge of +1, a carrier that was held in the first cell didn't stay localised there by our test, which can be too strict. So they all keep the first cell's energies, of which that state's is less sure than usual.", "Spin–orbit coupling is left out, and could move a level in the 6p shell of Bi by half an eV or more, though hardly one in its 6s shell.", "An electron that might trap itself beside it wasn't sought.", "Only the nearest neighbours are listed, so longer bonds may be left out.", "Every value leaves out spin–orbit coupling, which in r²SCAN narrows the host's gap by 0.05 eV (3%).", "The host was relaxed with its symmetry kept. On a coarser k-mesh that both codes took, VASP's gap with the supercell's PAW files differs from our DFT code's in HSE06 by +0.003 eV (+0.1%), and in DD-RSH-CAM by +0.011 eV (+0.5%).", "DD-RSH-CAM's share of exact exchange comes from the electronic permittivity in r²SCAN, and wasn't made self-consistent. Fitted to the screening in the random-phase approximation on r²SCAN's bands, its inverse range is 1.22 Å⁻¹.", "The search can still miss a lower structure. In 91 settled defects of a random sample, twelve further random starting structures at each charge that they held lowered the least energy at some Fermi level by over 0.1 eV in 11, in r²SCAN's first supercell. The median of those falls was 0.4 eV (17% of the gap), and the largest 1.9 eV. Counting unstable charges too, 27 of 424 states fell by over 0.1 eV. This record's values include no such further random structures.", "To scale any error here, 0.1 eV is 4.4% of this crystal's gap in HSE06. The tests and other runs of ours that the methods' notes cite mostly used earlier builds of the programs."], "on r²SCAN": ["Aligned by the mean electrostatic potential, HSE06's valence-band top lies 0.27 eV below r²SCAN's, and its conduction-band bottom 0.08 eV above r²SCAN's, whose gap is 1.92 eV with the supercell's settings. Unless it is said below, a deep level stays put while those edges move, so its depth changes by that edge's shift.", "At a charge of 0, it has 2 Al at 2.65 Å and 2 In at 2.79 Å, where P had 2 Al at 2.39 Å and 2 In at 2.54 Å. At a charge of +1, with one unpaired electron and 46% of the atoms' spin on one Bi, it has 2 Al at 2.68 Å and 2 In at 2.88 Å, where P had 2 Al at 2.39 Å and 2 In at 2.54 Å.", "These energies put the crystal 14 meV per atom above its competing phases of other formulas, which is within the functional's error, so it is taken as level with them, which narrows the chemical potentials' range or fixes them.", "The following capture's numbers are only for information, and aren't settled, since a carrier didn't stay localised in the larger supercell. At a charge of +1 the defect can capture an electron from the conduction-band bottom, which frees 1.94 eV. The atoms then move, by 2.2 amu^½ Å in mass-weighted distance, and give 0.26 eV to phonons, so the emission peaks at 1.69 eV. Of that relaxation, 0.05 eV is the correction for the cell's size, mostly for the ions' polarisation beyond it. The motion and its forces are only those within the cell. By the forces that set off that motion, the phonons' mean energy is 28 meV, and so the Huang–Rhys factor is 9.3. That makes the band 0.20 eV wide at half its height in the cold, and 0.28 eV at 300 K. The two states' parabolas cross 2.8 eV up, which is the classical barrier to capture without light. Any error in HSE06's gap passes into these energies.", "The chemical potentials rest on energies at 0 K in r²SCAN, by our DFT code, of the elements, the host and any competing phases, each relaxed within its symmetry and searched for lower magnetic states in small cells. Those phases were picked from lists of known and predicted crystals by earlier calculations and learned potentials' estimates, so one may have been missed. Unmeasured cells that seem to be only the host with a little of the guest weren't counted.", "The formation energy depends only on the difference between the two chemical potentials, and other pairs may give the same."], "on HSE06": ["Our DFT code then relaxed the perfect cell and four of the defect's structures in HSE06, on the same lattice. The perfect cell's atoms hardly moved. The valence-band top and the gap of 2.27 eV are HSE06's by our DFT code for the crystal's own cell, whose atoms were relaxed likewise, but on a k-mesh and with its symmetry kept. That hardly changed the gap.", "At each structure's end our DFT code searched for a lower electronic state, with the net spin free. The atoms were held in that search, so it can miss a state that is lower only once they have moved. For the states that count it found none more than 0.03 eV lower.", "As the Fermi level rises through the gap, the defect's charge goes from +1 to 0. (+1/0) lies 0.21 eV above the valence-band top and 2.06 eV below the conduction-band bottom. No negative state was found to be stable in the gap.", "Counting from the valence-band top, the study from r²SCAN's energies, in the same gap, has (+1/0) at 0.32 eV.", "At a charge of 0, it has 2 Al at 2.64 Å and 2 In at 2.76 Å, where P had 2 Al at 2.39 Å and 2 In at 2.54 Å. At a charge of +1, with one unpaired electron and 34% of the atoms' spin on one Bi, it has 2 Al at 2.67 Å and 2 In at 2.87 Å, where P had 2 Al at 2.39 Å and 2 In at 2.54 Å.", "The defect's own relaxation in HSE06 gained 0.01 eV at +2, 0.00 eV at +1 and 0.01 eV at 0.", "At a charge of +1 the defect can capture an electron from the conduction-band bottom, which frees 2.06 eV. The atoms then move, by 2.3 amu^½ Å in mass-weighted distance, and give 0.25 eV to phonons, so the emission peaks at 1.81 eV. Of that relaxation, 0.05 eV is the correction for the cell's size, mostly for the ions' polarisation beyond it. The motion and its forces are only those within the cell. By the forces that set off that motion, the phonons' mean energy is 29 meV, and so the Huang–Rhys factor is 8.9. That makes the band 0.20 eV wide at half its height in the cold, and 0.28 eV at 300 K. The two states' parabolas cross 3.2 eV up, which is the classical barrier to capture without light. Any error in HSE06's gap passes into these energies. Stiff modes rule the phonons' mean energy, so the Huang–Rhys factor is a lower bound. This hybrid's light, as it's calculated here, wasn't checked against measurement. In r²SCAN a carrier at a charge of +1 didn't stay localised in the larger supercell. The hybrid wasn't run there, so the first cell's small size may be what holds its own, and this capture's numbers are less sure."], "on DD-RSH-CAM": ["Our DFT code then relaxed the perfect cell and four of the defect's structures in DD-RSH-CAM, on the same lattice. The perfect cell's atoms moved by up to 0.01 Å, which gained 0.00 eV, and the defect's structures were given the same moves beforehand. The valence-band top and the gap of 2.38 eV are DD-RSH-CAM's by our DFT code for the crystal's own cell, whose atoms were relaxed likewise, but on a k-mesh and with its symmetry kept. That hardly changed the gap. DD-RSH-CAM's share of exact exchange falls from 100% at short range to 12% at long range, which is the inverse of the crystal's electronic permittivity, and is half way between at 0.4 Å.", "At each structure's end our DFT code searched for a lower electronic state, with the net spin free. The atoms were held in that search, so it can miss a state that is lower only once they have moved. For the states that count it found none more than 0.03 eV lower.", "As the Fermi level rises through the gap, the defect's charge goes from +1 to 0. (+1/0) lies 0.31 eV above the valence-band top and 2.06 eV below the conduction-band bottom. No negative state was found to be stable in the gap.", "Counting from the valence-band top, the study from r²SCAN's energies, in HSE06's gap of 2.3 eV, has (+1/0) at 0.32 eV. That puts (+1/0) 1.94 eV below HSE06's conduction-band bottom.", "At a charge of 0, it has 2 Al at 2.65 Å and 2 In at 2.77 Å, where P had 2 Al at 2.39 Å and 2 In at 2.54 Å. At a charge of +1, with one unpaired electron and 34% of the atoms' spin on one Bi, it has 2 Al at 2.67 Å and 2 In at 2.87 Å, where P had 2 Al at 2.39 Å and 2 In at 2.54 Å.", "The defect's own relaxation in DD-RSH-CAM gained 0.01 eV at +2, 0.00 eV at +1 and 0.01 eV at 0.", "At a charge of +1 the defect can capture an electron from the conduction-band bottom, which frees 2.06 eV. The atoms then move, by 2.3 amu^½ Å in mass-weighted distance, and give 0.26 eV to phonons, so the emission peaks at 1.81 eV. Of that relaxation, 0.05 eV is the correction for the cell's size, mostly for the ions' polarisation beyond it. The motion and its forces are only those within the cell. By the forces that set off that motion, the phonons' mean energy is 29 meV, and so the Huang–Rhys factor is 9.0. That makes the band 0.20 eV wide at half its height in the cold, and 0.28 eV at 300 K. The two states' parabolas cross 3.2 eV up, which is the classical barrier to capture without light. Any error in DD-RSH-CAM's gap passes into these energies. Stiff modes rule the phonons' mean energy, so the Huang–Rhys factor is a lower bound. This hybrid's light, as it's calculated here, wasn't checked against measurement. In r²SCAN a carrier at a charge of +1 didn't stay localised in the larger supercell. The hybrid wasn't run there, so the first cell's small size may be what holds its own, and this capture's numbers are less sure."]}, "run_times": ["HSE06 single point, with a search for lower states, in our DFT code, 2 runs (48 atoms): 30 to 66 s each on 8 vCPUs (AMD EPYC).", "HSE06 relaxation, with a search for lower states, in our DFT code, 5 runs (48 atoms): 31 to 301 s each on 8 vCPUs (AMD EPYC, Intel Xeon).", "HSE06 band edges of the host in our DFT code (4 atoms): 3 s on 16 vCPUs (AMD EPYC).", "HSE06 relaxation of the host's own cell in our DFT code (4 atoms): 10 s on 8 vCPUs (Intel Xeon).", "HSE06 band edges of the host in our DFT code (4 atoms): 5 s on 8 vCPUs (AMD EPYC).", "DD-RSH-CAM single point, with a search for lower states, in our DFT code, 2 runs (48 atoms): 43 to 85 s each on 8 vCPUs (AMD EPYC).", "DD-RSH-CAM relaxation, with a search for lower states, in our DFT code, 5 runs (48 atoms): 56 to 469 s each on 8 vCPUs (AMD EPYC, Intel Xeon).", "DD-RSH-CAM band edges of the host in our DFT code (4 atoms): 5 s on 16 vCPUs (AMD EPYC).", "DD-RSH-CAM relaxation of the host's own cell in our DFT code (4 atoms): 28 s on 8 vCPUs (Intel Xeon).", "DD-RSH-CAM band edges of the host in our DFT code (4 atoms): 12 s on 8 vCPUs (Intel Xeon).", "HSE06 single point of a reference in our DFT code, 2 runs (2 to 4 atoms): 9 to 16 s each on 8 vCPUs (AMD EPYC).", "r²SCAN single point, with a search for lower states, in our DFT code, 3 runs (48 atoms): 32 to 45 s each on 8 vCPUs (AMD EPYC, Intel Xeon).", "r²SCAN single point of a reference in our DFT code, 2 runs (2 to 4 atoms): 3 to 6 s each on 8 vCPUs (AMD EPYC).", "G₀W₀ of the host in our DFT code (4 atoms): 7 s on 16 vCPUs (AMD EPYC).", "G₀W₀ of a doped supercell in our DFT code (48 atoms): 32 s on 16 vCPUs (AMD EPYC)."]}